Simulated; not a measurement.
{"material": "amorphous SiO₂/largely crystalline HfO₂ with an oxide layer of 75% Dy and 25% Cs", "family": "dipole layers between amorphous silica and largely crystalline hafnia", "design": {"dopant": "Dy", "codopant": "Cs", "share": 25}, "added_cations_1e14_per_cm2": {"Cs": 1.81, "Dy": 5.44}, "method": "Learned potentials made this structure. NEP89 quenched the two films, and PET-MAD relaxed them, and then, with every mass set to 25 u, melted the middle of the stack at 5000 K, held it at 3200 K for 4.5 ps, cooled it to 1400 K in 9 ps and then to 100 K, and relaxed it. r²SCAN in our DFT code at 500 eV (PAW, Γ point, dipole correction) then relaxed it for up to 12 steps, towards 0.12 eV/Å. Atoms tagged 0 stayed where the potentials put them, and those tagged 2 moved as one body. The undoped stacks' and crystalline oxides' values were calculated beforehand in our DFT code, with the same PAW files. A threshold shift is the vacuum step of a blank, which is the same stack with a layer of HfO₂, less this stack's. The learned potential is poor for open 4f shells, so it melted Y in place of Dy, and only the DFT relaxation tells the two apart. There Dy is trivalent, with its 4f electrons held in the core, so their levels are left out of the gap.", "check_against_measurements": "This method missed its check: for six elements, differences between mean shifts were 0.32 V off, where 0.25 was allowed and predicting no change gives 0.44. That supports a large change's direction, and not its size. The other quantities are unchecked. No measured shift was compared for Cs. Measured with Dy alone, in other stacks: about −0.25 V from a 1 nm cap, of which an unknown share reached the interface (Van Elshocht et al., Journal of Vacuum Science and Technology B 27, 209, 2009).", "limits": "There is no silicon channel, gate metal or fixed charge, and the layer was put at the interface by hand. The potentials have no explicit long-range electrostatics. PET-MAD's energies favour large dipoles more than r²SCAN's do, so it probably exaggerates differences between layers. The slab's free faces can set its gap. The melt's height is fixed by an assumed volume for each oxide, which the added thickness mostly repeats.", "note": "This is one small glass. Its step scatters from glass to glass by 0.6 to 1.2 V, depending on the layer, so only the mean of many is a prediction. A state's shares are as our DFT code divides it among the atoms, and another division would give other shares.", "caution": "Some of these results are doubtful; see the notes after them.", "zero_of_the_shifts": "The blank only adds HfO₂ to HfO₂, which should shift nothing, yet its vacuum step lies 0.26 ± 0.05 V from that of the stack with no layer, for an unknown cause. So the zero of these shifts is unsure by about that much, and those from the blank were mostly more negative than the measured ones.", "threshold_shift_of_all_cells_V": {"mean": -0.76, "standard_error": 0.079, "cells": 125, "mean_from_the_stack_with_no_layer": -0.489}, "r2SCAN": {"vacuum_step_hafnia_less_silica_eV": -1.564, "slab_gap_eV": 3.805, "highest_filled_state_shares": {"Si": 0.01, "O": 0.95, "Hf": 0.01, "Dy": 0.01, "Cs": 0.01}, "lowest_empty_state_shares": {"Si": 0.0, "O": 0.42, "Hf": 0.57, "Dy": 0.01, "Cs": 0.0}, "threshold_shift_V": 0.036, "largest_force_left_eV_per_angstrom": 0.054, "dopants": {"Cs": {"effective_coordination_number": 7.23, "oxygen_bond_angstrom": 3.231, "share_of_its_oxygens_on_Si": 0.79, "share_of_its_oxygens_on_Hf": 0.21}, "Dy": {"effective_coordination_number": 5.05, "oxygen_bond_angstrom": 2.245, "share_of_its_oxygens_on_Si": 0.39, "share_of_its_oxygens_on_Hf": 0.61}}, "Si_O_Si_bridges": 43, "oxygens_on_one_Si": 10, "O_O_bonds": 0}, "structure_from_the_learned_potentials": {"cell_angstrom": [10.5, 10.5, 29.0], "elements": "Si O O O O O O O O O Si O Si O O Si Si Si O O O O Si O O O O O Si O O Si O O O Si Si O O O O O O O O Si O Si O O Si Si Si O Si Si Si Si O O Si O O Si O O O Si O O Si O O O Hf Hf Hf O O Hf Hf O O O O Hf O O O Hf O O Hf O O O Hf O O Hf Hf Hf O Hf O O O O Hf O Hf O O O Hf Hf O O O O Hf O Hf O Hf O O O O Hf O O O O O O O Hf O O O O Hf Hf O O O O Dy Dy O Cs O O O Cs O Dy Dy Dy Dy O", "tags": "101111111000101100001001001001001111110001001000101111111000110011000111211211111111222211121212121221211221222221112122212122121222112111211222111111111111111111", "positions_angstrom": [[8.331, 1.154, 12.714], [1.604, 3.578, 8.43], [9.118, 1.607, 9.372], [2.733, 3.67, 10.76], [8.073, 7.054, 13.943], [8.034, 9.749, 9.725], [7.225, 0.092, 12.158], [4.01, 6.488, 10.66], [5.439, 9.7, 10.427], [5.848, 6.997, 8.793], [1.526, 3.075, 6.897], [8.261, 9.441, 5.166], [9.538, 2.005, 10.868], [1.726, 1.472, 6.832], [9.452, 6.749, 11.668], [10.095, 6.709, 10.14], [8.939, 3.014, 5.812], [4.393, 4.19, 6.839], [9.164, 0.213, 7.289], [5.529, 4.785, 5.781], [4.12, 1.462, 9.944], [5.599, 0.946, 5.995], [9.341, 0.075, 5.672], [3.385, 9.422, 12.64], [7.541, 5.536, 7.35], [2.897, 3.779, 6.234], [5.268, 3.438, 11.469], [0.413, 10.182, 5.41], [8.28, 0.438, 8.61], [5.259, 8.12, 14.53], [4.138, 5.215, 8.072], [7.196, 8.347, 5.798], [0.314, 2.958, 10.773], [7.003, 5.447, 12.101], [0.649, 7.927, 9.734], [3.506, 0.354, 13.321], [1.975, 8.575, 8.944], [6.368, 3.501, 13.973], [1.435, 9.415, 7.65], [3.192, 10.084, 5.762], [8.231, 4.339, 5.109], [2.375, 0.538, 14.462], [5.116, 2.912, 7.535], [6.744, 0.899, 8.324], [8.71, 6.718, 9.265], [7.1, 5.345, 5.791], [7.702, 2.66, 6.836], [7.386, 6.855, 8.294], [2.785, 9.648, 9.884], [7.171, 6.848, 5.111], [1.332, 3.943, 9.968], [4.266, 6.515, 9.086], [3.935, 2.587, 11.12], [8.297, 2.562, 11.807], [4.224, 10.372, 9.578], [7.911, 6.785, 12.356], [6.961, 9.519, 10.956], [1.708, 10.411, 6.393], [7.702, 8.119, 7.328], [9.097, 1.572, 5.02], [5.882, 4.37, 12.705], [4.632, 5.202, 13.397], [4.488, 10.1, 7.99], [6.295, 1.896, 7.133], [0.581, 5.39, 10.062], [3.455, 1.732, 12.428], [5.653, 8.899, 5.816], [4.717, 10.113, 6.381], [10.487, 3.394, 6.323], [3.073, 7.486, 8.447], [5.333, 9.638, 15.092], [6.803, 9.692, 15.804], [4.748, 6.018, 23.979], [1.412, 7.411, 18.171], [5.253, 5.972, 18.556], [6.187, 9.521, 22.453], [10.462, 2.613, 18.682], [3.739, 6.013, 20.043], [2.456, 6.974, 14.414], [7.888, 0.752, 19.85], [2.614, 7.741, 19.841], [4.064, 4.26, 18.242], [6.483, 2.473, 20.287], [6.54, 4.306, 18.49], [2.307, 6.02, 23.928], [0.937, 2.52, 22.447], [9.999, 9.52, 23.979], [5.072, 0.771, 22.161], [1.204, 6.053, 20.344], [5.278, 2.579, 18.592], [6.553, 7.846, 18.185], [10.321, 7.77, 22.165], [5.19, 9.521, 18.61], [5.073, 7.769, 22.166], [6.553, 0.649, 18.338], [10.323, 4.271, 22.163], [2.725, 0.828, 16.441], [2.307, 2.521, 23.921], [6.481, 6.118, 20.267], [8.853, 4.269, 23.556], [6.19, 2.52, 22.458], [7.899, 4.285, 19.896], [9.999, 6.02, 23.979], [7.883, 7.789, 19.768], [4.237, 9.707, 16.34], [5.072, 4.269, 22.165], [2.348, 0.768, 21.966], [9.011, 6.046, 20.154], [0.938, 6.021, 22.453], [2.307, 9.524, 23.926], [3.6, 4.268, 23.553], [7.558, 2.523, 23.935], [7.6, 4.266, 21.972], [8.952, 9.556, 19.822], [2.667, 4.265, 19.827], [10.45, 5.97, 18.726], [7.6, 0.776, 21.972], [1.188, 2.487, 20.325], [7.599, 7.77, 21.971], [4.748, 9.519, 23.977], [3.601, 0.768, 23.551], [1.255, 9.521, 20.133], [6.187, 6.019, 22.455], [9.202, 1.09, 17.877], [3.602, 7.768, 23.554], [7.557, 9.524, 23.926], [3.989, 0.815, 18.238], [2.35, 4.272, 21.967], [3.761, 9.532, 20.033], [8.852, 7.77, 23.555], [10.001, 2.519, 23.976], [10.321, 0.77, 22.161], [6.436, 9.474, 20.287], [9.018, 2.485, 20.102], [4.748, 2.518, 23.98], [1.247, 4.285, 18.379], [3.079, 2.682, 15.954], [2.605, 0.806, 19.857], [7.558, 6.021, 23.928], [9.255, 7.55, 18.072], [4.023, 7.759, 18.24], [2.35, 7.77, 21.971], [0.937, 9.52, 22.451], [8.853, 0.77, 23.556], [1.413, 1.15, 18.143], [1.455, 9.581, 16.518], [9.773, 0.739, 11.904], [5.482, 5.937, 16.478], [2.772, 7.866, 16.275], [6.979, 7.348, 15.793], [4.989, 0.377, 14.125], [0.275, 9.0, 13.53], [5.9, 2.498, 16.646], [7.131, 8.036, 11.599], [3.731, 2.522, 20.079], [1.254, 3.718, 13.749], [9.276, 4.284, 18.276], [0.069, 9.471, 18.214], [4.823, 3.997, 15.463], [3.902, 7.252, 12.792], [7.566, 1.242, 16.248], [8.5, 1.219, 14.284]]}, "structure_after_r2SCAN": {"cell_angstrom": [10.5, 10.5, 29.0], "elements": "Si O O O O O O O O O Si O Si O O Si Si Si O O O O Si O O O O O Si O O Si O O O Si Si O O O O O O O O Si O Si O O Si Si Si O Si Si Si Si O O Si O O Si O O O Si O O Si O O O Hf Hf Hf O O Hf Hf O O O O Hf O O O Hf O O Hf O O O Hf O O Hf Hf Hf O Hf O O O O Hf O Hf O O O Hf Hf O O O O Hf O Hf O Hf O O O O Hf O O O O O O O Hf O O O O Hf Hf O O O O Dy Dy O Cs O O O Cs O Dy Dy Dy Dy O", "tags": "101111111000101100001001001001001111110001001000101111111000110011000111211211111111222211121212121221211221222221112122212122121222112111211222111111111111111111", "positions_angstrom": [[8.435, 1.135, 12.619], [1.604, 3.578, 8.43], [9.129, 1.643, 9.305], [2.77, 3.74, 10.702], [8.148, 7.017, 13.829], [8.068, 9.748, 9.716], [7.322, 0.038, 12.162], [3.986, 6.487, 10.602], [5.47, 9.754, 10.428], [5.848, 6.997, 8.793], [1.526, 3.075, 6.897], [8.261, 9.441, 5.166], [9.577, 2.04, 10.782], [1.726, 1.472, 6.832], [9.513, 6.791, 11.604], [10.13, 6.745, 10.079], [8.939, 3.014, 5.812], [4.393, 4.19, 6.839], [9.164, 0.213, 7.289], [5.529, 4.785, 5.781], [4.139, 1.502, 9.846], [5.599, 0.946, 5.995], [9.341, 0.075, 5.672], [3.429, 9.469, 12.508], [7.541, 5.536, 7.35], [2.897, 3.779, 6.234], [5.332, 3.48, 11.304], [0.413, 10.182, 5.41], [8.28, 0.438, 8.61], [5.331, 8.201, 14.317], [4.138, 5.215, 8.072], [7.196, 8.347, 5.798], [0.326, 3.026, 10.743], [7.135, 5.41, 11.936], [0.681, 7.964, 9.714], [3.535, 0.421, 13.143], [2.006, 8.597, 8.926], [6.425, 3.488, 13.809], [1.435, 9.415, 7.65], [3.192, 10.084, 5.762], [8.231, 4.339, 5.109], [2.374, 0.614, 14.241], [5.116, 2.912, 7.535], [6.744, 0.899, 8.324], [8.734, 6.732, 9.232], [7.1, 5.345, 5.791], [7.702, 2.66, 6.836], [7.386, 6.855, 8.294], [2.808, 9.668, 9.87], [7.171, 6.848, 5.111], [1.356, 3.992, 9.941], [4.268, 6.529, 9.04], [3.978, 2.654, 10.995], [8.325, 2.542, 11.732], [4.244, 10.398, 9.562], [7.972, 6.774, 12.249], [6.991, 9.515, 10.934], [1.708, 10.411, 6.393], [7.702, 8.119, 7.328], [9.097, 1.572, 5.02], [5.981, 4.378, 12.544], [4.772, 5.264, 13.228], [4.488, 10.1, 7.99], [6.295, 1.896, 7.133], [0.624, 5.441, 10.004], [3.487, 1.811, 12.291], [5.653, 8.899, 5.816], [4.717, 10.113, 6.381], [10.487, 3.394, 6.323], [3.094, 7.513, 8.404], [5.396, 9.723, 14.862], [6.86, 9.792, 15.57], [4.836, 6.113, 23.656], [1.472, 7.498, 17.86], [5.304, 6.06, 18.277], [6.275, 9.616, 22.13], [10.518, 2.707, 18.38], [3.801, 6.101, 19.744], [2.515, 6.964, 14.206], [7.976, 0.847, 19.536], [2.676, 7.837, 19.532], [4.115, 4.352, 17.934], [6.571, 2.571, 19.976], [6.597, 4.394, 18.178], [2.395, 6.115, 23.605], [1.025, 2.616, 22.124], [10.087, 9.615, 23.656], [5.16, 0.866, 21.838], [1.271, 6.142, 20.017], [5.326, 2.667, 18.318], [6.609, 7.937, 17.901], [10.409, 7.866, 21.842], [5.25, 9.615, 18.331], [5.161, 7.864, 21.843], [6.605, 0.743, 18.059], [10.411, 4.366, 21.84], [2.774, 0.918, 16.184], [2.395, 2.616, 23.598], [6.565, 6.205, 19.956], [8.941, 4.364, 23.233], [6.278, 2.615, 22.135], [7.967, 4.381, 19.572], [10.087, 6.115, 23.656], [7.96, 7.886, 19.461], [4.3, 9.787, 16.1], [5.16, 4.364, 21.842], [2.436, 0.863, 21.643], [9.091, 6.139, 19.833], [1.026, 6.116, 22.13], [2.395, 9.619, 23.603], [3.688, 4.363, 23.23], [7.646, 2.618, 23.612], [7.688, 4.361, 21.649], [9.024, 9.64, 19.533], [2.721, 4.36, 19.504], [10.509, 6.064, 18.402], [7.688, 0.871, 21.649], [1.26, 2.592, 20.005], [7.687, 7.865, 21.648], [4.836, 9.614, 23.654], [3.689, 0.864, 23.228], [1.325, 9.611, 19.813], [6.275, 6.114, 22.132], [9.242, 1.168, 17.622], [3.69, 7.864, 23.232], [7.645, 9.619, 23.603], [4.044, 0.903, 17.965], [2.438, 4.367, 21.644], [3.829, 9.631, 19.753], [8.94, 7.865, 23.232], [10.089, 2.614, 23.653], [10.409, 0.865, 21.838], [6.514, 9.561, 19.98], [9.101, 2.593, 19.808], [4.836, 2.613, 23.657], [1.301, 4.376, 18.054], [3.073, 2.779, 15.714], [2.664, 0.897, 19.55], [7.646, 6.116, 23.605], [9.306, 7.648, 17.749], [4.085, 7.858, 17.97], [2.438, 7.865, 21.648], [1.025, 9.615, 22.128], [8.941, 0.865, 23.233], [1.45, 1.232, 17.848], [1.54, 9.656, 16.254], [9.85, 0.746, 11.767], [5.492, 6.042, 16.217], [2.841, 7.95, 16.025], [7.023, 7.44, 15.601], [5.023, 0.474, 13.926], [0.386, 9.01, 13.295], [5.886, 2.565, 16.382], [7.137, 8.009, 11.527], [3.79, 2.62, 19.784], [1.19, 3.883, 13.652], [9.328, 4.374, 17.947], [0.125, 9.562, 17.91], [4.823, 4.094, 15.247], [3.978, 7.289, 12.65], [7.592, 1.347, 16.008], [8.697, 1.233, 14.17]]}, "notes_on_the_results": {"known_limit": "Where our DFT code holds a lanthanide's 4f shell in the core, it uses pslibrary's PAW files with an added f projector. That projector was set by agreement with VASP, so a repeat in VASP isn't wholly independent. "}, "run_times": ["melt and quench of 2 cells with the learned potential PET-MAD, 64 runs (162 atoms): 1,912 to 5,877 s each on 4 vCPUs (AMD EPYC, Intel Xeon).", "r²SCAN relaxation in our DFT code, 126 runs (162 atoms): 134 to 1,678 s each on 16 vCPUs (AMD EPYC, Intel Xeon).", "HSE06 single point in our DFT code, 4 runs (162 atoms): 499 to 772 s each on 16 vCPUs (AMD EPYC)."]}